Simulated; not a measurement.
{"formula": "Ag2In2Te3S", "space_group": "C2", "property": "electronic permittivity and Born charges", "method": {"name": "HSE06 perturbation theory, with the ions held, on the structure from r²SCAN+rVV10", "program": "dft", "known_error": "In our tests of HSE06 on 19 crystals without moments, the electronic permittivity was typically 2% from the measured one, and at worst 35% too low."}, "notes": ["The structure's stability wasn't tested in HSE06.", "The values leave out spin–orbit coupling.", "The remaining notes are on the crystal's structure and ground state.", "r²SCAN+rVV10 puts Cu's and Ag's filled d levels too high, so such a compound's gap is typically 0.6 to 1.1 eV too narrow, and can close.", "With spin–orbit coupling a gap in r²SCAN+rVV10 is usually too narrow, so it needn't be nearer the real one than the gap without."], "caution": "Some of these results are doubtful; see the notes after them.", "structure": {"cell": {"a": 13.755, "b": 6.363, "c": 6.275, "beta": 116.11}, "sites": [["Ag", "4c", 0.1116, 0, 0.8259], ["In", "4c", 0.1214, 0.4683, 0.3818], ["Te", "2a", 0, 0.7342, 0], ["Te", "4c", 0.2482, 0.2222, 0.2358], ["S", "2b", 0, 0.2517, 0.5]], "relaxed_in": "r²SCAN+rVV10", "starting_structure": "a calculated one, made by putting other elements into a structure from the Materials Project or the Crystallography Open Database and relaxing it with the learned potential PET-OMat"}, "values": {"electronic_permittivity": null, "refractive_index": null, "principal_refractive_indices": null, "birefringence": null, "reflectance_below_the_gap": null, "electronic_polarisability_Å3_per_formula_unit": null, "electronic_permittivity_tensor": null, "born_charges_e": null}, "ground_state": {"method": "r²SCAN+rVV10", "program": "dft", "energy_above_hull_meV_per_atom": 22, "magnetic_order": "none"}, "notes_on_the_results": {"notes": ["The numbers that follow are only as calculated, and are too unsure to count as results. The response to a field didn't converge with the k-points of our usual mesh, and no finer one was run.", "Electronic permittivity ε∞, with the ions held: 7.37 along b, and from 7.32 to 7.48 in the plane of a and c, with a mean of 7.39. Well below the gap and above the vibrations, the mean gives a refractive index of 2.718, and the birefringence is 0.031.", "Born charges in e, as means over directions: Ag +1.17, In +2.84, Te1 −1.79 (principal values −2.41, −1.68 and −1.29), Te2 −1.81 (principal values −2.48, −1.63 and −1.31), S −2.61 (principal values −3.49, −2.35 and −1.99).", "Where the gap without exact exchange is narrow or closed, as it is here, HSE06's electronic permittivity can be far off."]}, "run_times": {"this_property": ["HSE06 single point (8 atoms, 32 k-points): 70 s on 16 vCPUs (AMD EPYC).", "HSE06 DFPT permittivity and Born charges with their ground state (8 atoms, 32 k-points): 11 min on 16 vCPUs (AMD EPYC).", "Together these used 3.1 vCPU-hours."]}}